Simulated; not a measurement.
{"property": "capture of carriers at a defect's level", "host": "hafnon, HfSiO₄", "formula": "HfSiO4", "space_group": "I4_1/amd", "defect": "Ti on a site of Hf", "symbol": "Ti_Hf", "level": "(0/-1)", "series": ["Capture at the levels of Ti_Hf in hafnon, HfSiO₄", "Capture at the (0/-1) level of Ti_Hf in hafnon, HfSiO₄, alone and with a neighbouring defect", "Capture at the (0/-1) level of defects on a site of Hf in hafnon, HfSiO₄", "Capture at the (0/-1) level of Ti on a cation's site, in several hosts"], "method": "Every value is calculated by DFT, and not measured, in our plane-wave PAW DFT code. Each is under its method's name: the screened hybrid HSE06; DD-r²SCAN, which is r²SCAN with a share of 1/ε∞ = 0.269 of unscreened exact exchange; the middle-range hybrid HISS; or plain r²SCAN, whose gap is too narrow. The cell has 180 sites, on r²SCAN's lattice, with one mean-value k-point and smooth cutoffs centred on 510 eV (HSE06 and HISS) and 540 eV (DD-r²SCAN and r²SCAN). Each charge's start came from a search of many sites, shapes and spins in r²SCAN and HSE06, on an earlier build. HSE06 relaxed those starts. To find two states that a downhill path joins, one charge's structure is then given the other charge and relaxed. Each method relaxed both states at those spins, and followed each along the line through the minima, with closed shells kept unpolarised. Lower electronic states were searched for at both minima's structures, and not at the other points. The points take a looser SCF tolerance than the default, which moved a test's energy by under 0.2 meV. Where the carrier leaves its orbital on the defect, the difference of the two curves is extended as a straight line. Levels have Kumagai and Oba's correction (Phys. Rev. B 89, 195205), and count from that method's own band edges. The ions beyond the cell are added, as a second vibration that a point charge displaces, to the relaxation energies, Huang–Rhys factors, light, barriers and cross-sections. Cross-sections follow Alkauskas, Yan and Van de Walle (Phys. Rev. B 90, 075202), on each method's anharmonic curves. All take HSE06's electron–phonon coupling with the bands within 26 meV of the edge, uncorrected for the cell's charge, and a point charge's Sommerfeld factor at HSE06's harmonic mean mass. That analysis is by our own code. There is no spin–orbit coupling, dispersion term, vibrational entropy or narrowing of the gap by vibrations.", "lab_check": {"result": "This kind missed most of the marks that were set before it was compared with measurements. Only its levels passed. The figures are HSE06's, mostly for Si, Ge and GaN, and no gate oxide or silicon nitride was checked.", "levels": "Passed in HSE06 and DD-r²SCAN, and missed in the other two. 55 of 57 were found, and missed by 0.13 eV on average (10% of the gap), and by up to 0.67. DD-r²SCAN's missed by 0.13, HISS's by 0.18 and r²SCAN's by 0.28. Differences within a host missed by 0.14 eV, which is 90% of their mean size, though those over 0.2 eV had the right sign in 93% of pairs. The only three in oxides (Ga₂O₃ and ZnO) were all about 0.4 eV too shallow (34 to 71% of their depth). HSE06's gaps of GaN and AlN are 8% too narrow, and the other hybrids' 5 to 16% too wide. Oxides' gaps may be further off.", "relaxation_energies": "Missed. 20 were too large by 0.17 eV on average (53% of the measured mean), as an offset and not a factor, and the other hybrids' were larger still. In GaN about 0.07 eV of that comes from how the measured ones are defined. Changes within a host were good to 28%, and those over 0.1 eV had the right sign in 96% of pairs. Ten phonon energies were 37% too low, largely as they leave out the ions beyond the cell.", "light": "Missed. All 16 energies were too low, by 0.45 eV on average (17%; DD-r²SCAN's missed by 12% and HISS's by 11%) and by up to 1.3 in ZnO, though changes over 0.2 eV within a host all had the right sign. Ten widths in GaN were within 11% on average, but their order was unreliable.", "cross_sections": "Missed badly. 30 of 44 got a value. The 16 that release under three times their relaxation energy were off by a median factor of 10, and by up to 10⁵. The other 14 were off by a median factor of about 6,000, and by up to 10¹⁰ or more, nearly all too low, as were all 7 at attractive centres.", "barriers": "Missed. The cross-sections' own had a value for only 11, which missed by 0.02 eV on average, or as much as their size. Of the 16 classical barriers on the curves, 8 were under 0.1 eV, and the rest were 0.12 to 2.3 eV. So a high barrier or a small cross-section here doesn't show that the real capture is slow."}, "known_error": "A random sample, of 69 levels of 25 defects, was repeated in HSE06 in a cell about twice as large, at one k-point. In gaps over 2 eV the levels moved by 0.3% of the gap on average, the relaxation energies by 1.5% of their mean and the barriers by 5% of theirs. In narrower gaps those were 1.3%, 7% and 27%, the last mostly in a few cases. Cross-sections typically moved under twofold, but at worst by over 10⁵ (in Ge). By the later, fuller set of those repeats, about one in nine distances between the minima, and one in seven Huang–Rhys factors, moved by 10% or more. Searching 26 crossings in all coordinates changed their barriers by about 20% of their mean, and lowered 5 by over 0.1 eV. In a small cell, VASP's HSE06 repeated 172 sums of the two relaxation energies to 0.3% of their mean in the wider gaps, and to 0.5% in the narrower. In one more it ended in another electronic state, and was 55% higher. A barrier that rests on an extended curve is rough. Searching 61 defects again, with three times the random moves, found a lower state at 7 of their 183 stable charges (4%).", "definitions": "Q is the mass-weighted distance along the straight line from the higher charge's minimum (x = 0) to the lower's (x = 1). A charge's relaxation energy is its energy at the other's structure above its own minimum. Its phonon energy is from the cell's curvature along Q about that minimum, and its Huang–Rhys factor counts the phonons in its relaxation. A barrier on the curves is the least classical energy at which the two states meet, with the carrier at its band's edge. Tunnelling or a crossing off the line can make a real activation energy far lower, and a repulsive centre's field adds to it. Marcus's is (released − λ)²/4λ, for the mean relaxation energy λ, where the two are within twofold. A capture is inverted if it releases more than the final charge's relaxation energy. Light's energies are vertical ones, between the level and that band's edge. They're given where they lie in the gap and both charges keep the carrier on the defect, and don't show that it glows. A width is at half height, for a Gaussian. It takes one vibration along the line for all those in the cell, and so is narrower than they would give wherever soft and stiff ones both take part. A cross-section is for direct capture by many phonons alone, into one final structure, and is the coefficient over √(3kT/m), with the density-of-states mass. It leaves out capture through excited or hydrogen-like states, other vibrations, Auger capture and light, so a real one can be far larger. The carrier is taken to be in its band, though many oxides trap holes by themselves. A host's atom between the sites, with an empty site beside it, has sometimes just swung aside by about 1 Å, with its bonds whole. A small v is a vacancy.", "band_gap_eV": {"HSE06": 7.24, "DD-r²SCAN": 8.59, "HISS": 8.21, "r²SCAN": 5.99}, "level_above_valence_band_eV": {"HSE06": 3.78, "DD-r²SCAN": 4.2, "HISS": 3.91, "r²SCAN": 3.4}, "distance_between_the_minima_u½Å": {"HSE06": 1.52, "DD-r²SCAN": 1.58, "HISS": 1.58, "r²SCAN": 1.45}, "longest_move_of_an_atom_Å": {"HSE06": 0.1, "DD-r²SCAN": 0.1, "HISS": 0.1, "r²SCAN": 0.09}, "part_of_each_relaxation_energy_from_ions_beyond_the_cell_eV": 0.31, "states": [{"charge": 0, "net_spin_μB": 0, "structure_in_HSE06": "One Ti lies on an 8-fold site of Hf, with 8 O at 2.03 to 2.22 Å.", "relaxation_energy_eV": {"HSE06": 0.95, "DD-r²SCAN": 1.0, "HISS": 1.04, "r²SCAN": 0.86}, "phonon_energy_meV": {"HSE06": 49, "DD-r²SCAN": 49, "HISS": 51, "r²SCAN": 47}, "Huang_Rhys_factor": {"HSE06": 16.0, "DD-r²SCAN": 17.0, "HISS": 18.0, "r²SCAN": 15.0}}, {"charge": -1, "net_spin_μB": 1, "structure_in_HSE06": "One Ti lies on an 8-fold site of Hf, with 8 O at 2.12 to 2.27 Å.", "relaxation_energy_eV": {"HSE06": 0.97, "DD-r²SCAN": 1.03, "HISS": 1.06, "r²SCAN": 0.88}, "phonon_energy_meV": {"HSE06": 49, "DD-r²SCAN": 49, "HISS": 50, "r²SCAN": 47}, "Huang_Rhys_factor": {"HSE06": 17.0, "DD-r²SCAN": 18.0, "HISS": 18.0, "r²SCAN": 15.0}}], "electron_capture": {"reaction": "Ti_Hf(0) + e⁻ → Ti_Hf(-1)", "centre": "neutral", "energy_released_eV": {"HSE06": 3.46, "DD-r²SCAN": 4.38, "HISS": 4.29, "r²SCAN": 2.6}, "barrier_on_the_curves_eV": {"DD-r²SCAN": "over 2.5"}, "Marcus's_barrier_eV": {"HSE06": 1.64, "DD-r²SCAN": "over 2.5", "HISS": "over 2.5", "r²SCAN": 0.86}, "emitted_light_eV": {"HSE06": 2.49, "DD-r²SCAN": 3.35, "HISS": 3.23, "r²SCAN": 1.72}, "its_width_at_0_K_eV": {"HSE06": 0.59, "DD-r²SCAN": 0.6, "HISS": 0.62, "r²SCAN": 0.56}, "absorbed_light_that_frees_the_carrier_eV": {"HSE06": 4.41, "DD-r²SCAN": 5.39, "HISS": 5.33, "r²SCAN": 3.45}, "doubts_on_the_cross_section": "In HSE06 the capture releases over three times its relaxation energy, where one vibration gives far too little, and other routes usually take over.", "direct_multiphonon_cross_section_at_300_K_cm²": {"HSE06": "under 1e-24", "DD-r²SCAN": "under 1e-24", "HISS": "under 1e-24", "r²SCAN": 8.7e-23}, "in_HSE06": {"coupling_eV_per_u½Å": 0.0034, "coupling_taken_at": "Ti_Hf(-1)", "Sommerfeld_factor_at_300_K": 1.0}}, "hole_capture": {"reaction": "Ti_Hf(-1) + h⁺ → Ti_Hf(0)", "centre": "attractive", "energy_released_eV": {"HSE06": 3.78, "DD-r²SCAN": 4.2, "HISS": 3.91, "r²SCAN": 3.4}, "barrier_on_the_curves_eV": {"DD-r²SCAN": "over 2.5"}, "Marcus's_barrier_eV": {"HSE06": 2.08, "DD-r²SCAN": 2.5, "HISS": 1.95, "r²SCAN": 1.85}, "emitted_light_eV": {"HSE06": 2.84, "DD-r²SCAN": 3.2, "HISS": 2.88, "r²SCAN": 2.54}, "its_width_at_0_K_eV": {"HSE06": 0.57, "DD-r²SCAN": 0.58, "HISS": 0.59, "r²SCAN": 0.55}, "absorbed_light_that_frees_the_carrier_eV": {"HSE06": 4.75, "DD-r²SCAN": 5.23, "HISS": 4.98, "r²SCAN": 4.27}, "doubts_on_the_cross_section": "In HSE06 the capture releases over three times its relaxation energy, where one vibration gives far too little, and other routes usually take over. An attractive centre often captures much faster through its hydrogen-like states.", "direct_multiphonon_cross_section_at_300_K_cm²": {"HSE06": "under 1e-24", "DD-r²SCAN": "under 1e-24", "HISS": "under 1e-24", "r²SCAN": "under 1e-24"}, "in_HSE06": {"coupling_eV_per_u½Å": 0.0058, "coupling_taken_at": "Ti_Hf(0)", "Sommerfeld_factor_at_300_K": 21.0}}, "agreement_between_methods": {"the_level_lies": {"in the gap's upper half": "HSE06 and r²SCAN", "in the gap's lower half": "DD-r²SCAN and HISS"}, "the_lower_barrier_on_the_curves_is": {"the electron's": "HSE06 and r²SCAN", "neither, within 0.05 eV or both too high": "DD-r²SCAN", "the hole's": "HISS"}, "the_electron's_capture_is": {"inverted": "HSE06, DD-r²SCAN, HISS and r²SCAN"}, "the_hole's_capture_is": {"inverted": "HSE06, DD-r²SCAN, HISS and r²SCAN"}, "range_of_λ_among_the_hybrids_as_percent_of_its_mean": 9}, "atoms_in_HSE06": {"orbital_that_takes_the_carrier": "By Löwdin's projections at x = 0.5 and one k-point, which can make like atoms differ, it has 85% on Ti1 (mostly d), and 0% on the half of the atoms that is furthest from the defect.", "bonds_and_near_distances_that_change_most_Å_from_0_to_-1": ["O1–Ti1 2.031 → 2.122", "O2–Ti1 2.031 → 2.122", "O3–Ti1 2.031 → 2.122", "O4–Ti1 2.031 → 2.122", "O1–Hf2 2.294 → 2.204", "Hf1–O2 2.294 → 2.204"], "columns": "atom | place at x = 0, in Å from the defect's middle | move to x = 1, in Å | moments at x = 0 and 1, in μB | Bader charges likewise", "nearest_atoms": ["Ti1 | 0.00 0.00 0.00 | 0.00 0.00 0.00 | 0.00 0.90 | 2.51 2.17", "O1 | 0.00 -1.99 -0.42 | 0.00 -0.10 0.01 | 0.00 0.02 | -1.49 -1.54", "O2 | -1.99 0.00 0.42 | -0.10 0.00 -0.01 | 0.00 0.02 | -1.49 -1.54", "O3 | 1.99 0.00 0.42 | 0.10 0.00 -0.01 | 0.00 0.02 | -1.49 -1.54", "O4 | 0.00 1.99 -0.42 | 0.00 0.10 0.01 | 0.00 0.02 | -1.49 -1.54", "O5 | -1.20 0.00 -1.87 | -0.02 0.00 -0.05 | 0.00 0.00 | -1.50 -1.53", "O6 | 1.20 0.00 -1.87 | 0.02 0.00 -0.05 | 0.00 0.00 | -1.50 -1.53", "O7 | 0.00 -1.20 1.87 | 0.00 -0.02 0.05 | 0.00 0.00 | -1.50 -1.53", "O8 | 0.00 1.20 1.87 | 0.00 0.02 0.05 | 0.00 0.00 | -1.50 -1.53", "Hf1 | -3.26 0.00 -1.49 | 0.02 0.00 0.02 | 0.00 0.00 | 2.85 2.85", "Hf2 | 0.00 -3.26 1.49 | 0.00 0.02 -0.02 | 0.00 0.00 | 2.85 2.85"]}, "curves_in_HSE06": {"columns": "x | Q in u½Å | the cell's energy in eV above its own minimum, of Ti_Hf(0) | of Ti_Hf(-1). Brackets mark a point that the curve leaves out, as one charge's electrons are changing their state there or before it, and a dash one that wasn't obtained.", "points": ["-1.90 | -2.88 | 2.614 | (5.822)", "-1.41 | -2.15 | 1.411 | 4.012", "-0.94 | -1.43 | 0.609 | 2.558", "-0.46 | -0.70 | 0.145 | 1.439", "0.00 | 0.00 | 0.000 | 0.664", "0.25 | 0.38 | 0.041 | 0.371", "0.50 | 0.76 | 0.163 | 0.164", "0.75 | 1.14 | 0.363 | 0.041", "1.00 | 1.52 | 0.640 | 0.000", "1.46 | 2.22 | 1.351 | 0.138", "1.97 | 2.98 | 2.407 | 0.598", "2.48 | 3.76 | 3.787 | 1.399", "3.02 | 4.59 | 5.561 | 2.600"]}, "host_crystal": {"primitive_cell_Å": ["3.2906 3.2906 2.9854", "-3.2906 -3.2906 2.9854", "3.2906 -3.2906 -2.9854"], "supercell_matrix": [[3, 1, 1], [-1, 0, 2], [-2, -3, -2]], "nearest_image_Å": 13.7, "means_over_directions_in_r²SCAN": {"optical_permittivity": 3.72, "static_permittivity": 11.6, "mean_longitudinal_optical_phonon_meV": 95}, "masses_of_one_band_and_valley_in_HSE06": {"electron": {"density_of_states": 6.1, "harmonic_mean": 2.6}, "hole": {"density_of_states": 3.6, "harmonic_mean": 2.3}}}, "run_times": ["HSE06 relaxation and search for lower electronic states in our DFT code, 3 runs (180 atoms): 30 to 47 s each on one H100.", "HSE06 in our DFT code: both charges' relaxations, the points of both curves, and the searches for lower electronic states (180 atoms): 234 s on one H100.", "HSE06 relaxation of the perfect supercell, and band edges in the primitive cell, in our DFT code (180 atoms): 23 s on one H200.", "HSE06 electron–phonon couplings with the band edges in our DFT code (180 atoms): 273 s on one H100.", "DD-r²SCAN in our DFT code: both charges' relaxations, the points of both curves, and the searches for lower electronic states (180 atoms): 291 s on one H100.", "DD-r²SCAN relaxation of the perfect supercell, and band edges in the primitive cell, in our DFT code (180 atoms): 21 s on one H200.", "HISS in our DFT code: both charges' relaxations, the points of both curves, and the searches for lower electronic states (180 atoms): 304 s on one H100.", "HISS relaxation of the perfect supercell, and band edges in the primitive cell, in our DFT code (180 atoms): 57 s on one H200.", "r²SCAN in our DFT code: both charges' relaxations, the points of both curves, and the searches for lower electronic states (180 atoms): 1,548 s on 32 vCPUs (AMD EPYC).", "r²SCAN relaxation of the perfect supercell, and band edges in the primitive cell, in our DFT code (180 atoms): 29 s on 32 vCPUs (AMD EPYC)."]}